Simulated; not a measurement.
{"formula": "InCr(BF4)F2", "space_group": "P1", "property": "phonon spectrum", "method": {"name": "harmonic phonons by finite displacements in r²SCAN+U", "program": "The DFT code for the forces and phonopy 4.13 for the interpolation, with our own scripts for the force constants and sums", "known_error": "In our tests of r²SCAN on magnetic insulators, mostly with a U, the highest optical frequency at Γ, without any longitudinal shift, was typically 1% from the measured one and at worst 35% (17 crystals), and the entropy, which lacks the spins' part, up to 22% too low (4)."}, "notes": ["The force constants are from frozen waves at 8 distinct wavevectors, on a superlattice that is at least 9 Å across. One further wave was calculated apart, and the interpolation doesn't use it.", "The LO–TO splitting is from Born charges and ε∞ found by perturbation theory with PBEsol+U, on the crystal as relaxed in PBEsol+U, with a U of 2.8 eV on Cr, so the longitudinal modes and the highest frequency are less sure than the rest.", "The optical frequencies at Γ are without the shift of the longitudinal modes.", "The sums over the modes are given whether or not the crystal survives to each temperature, and leave out anharmonicity, thermal expansion and the spins' part.", "An instability between the calculated wavevectors could be missed, as could a weak one to a uniform strain.", "The Debye temperature is that of a Debye spectrum with the same mean frequency, and can lie far from the usual one, which rests on the sound waves.", "The dispersion's lines are in the reciprocal axes of the conventional cell, and run from Γ up to the wave that doubles the primitive cell. A point with * is interpolated, which is least sure for the lowest branches, and can make a real mode imaginary. At ζ = 0 the longitudinal modes have their shift for that direction. On a superlattice under 10 Å across, a low mode with * can be off by half or more, as one was in our test of HfVGe. Here the interpolation may well make the lowest modes too soft.", "Wavevectors q are in the reciprocal axes of the conventional cell.", "The remaining notes are on the crystal's structure and ground state.", "In our tests on five chlorides and bromides, the gap in r²SCAN with a U was up to 1.5 eV too narrow. We have tested no fluoride, whose gap may be several eV too narrow.", "r²SCAN+U can choose the wrong magnetic order, or give one to a crystal that really has none."], "caution": "Some of these results are doubtful; see the notes after them.", "values": {"has_imaginary_modes": null, "highest_frequency_cm-1": 1182, "optical_frequencies_at_gamma_cm-1": [54, 63, 81, 85, 91, 104, 121, 126, 147, 170, 233, 251, 319, 335, 374, 461, 495, 511, 522, 547, 773, 910, 1026, 1134], "highest_longitudinal_frequency_at_gamma_cm-1": 1182, "frequencies_at_zone_boundary_cm-1": {"q = (0, 1/2, 1/2)": [12, 37, 46, 62, 73, 78, 88, 94, 99, 127, 143, 170, 203, 233, 263, 268, 336, 377, 463, 495, 511, 543, 561, 776, 936, 1048, 1138], "q = (1/2, 0, 0)": [22, 33, 46, 63, 73, 84, 87, 95, 106, 132, 142, 170, 198, 240, 265, 281, 335, 377, 460, 493, 516, 529, 561, 775, 928, 1042, 1165], "q = (0, 1/2, 0)": [23, 41, 52, 58, 70, 74, 82, 94, 101, 129, 146, 175, 214, 228, 246, 288, 338, 380, 460, 496, 510, 515, 560, 776, 960, 1034, 1151], "q = (1/2, 0, 1/2)": [24, 39, 49, 67, 69, 74, 83, 96, 103, 131, 135, 166, 210, 235, 251, 290, 335, 379, 475, 495, 510, 526, 560, 775, 920, 1044, 1156], "q = (1/2, 1/2, 1/2)": [25, 38, 49, 63, 72, 80, 89, 97, 102, 110, 129, 140, 174, 241, 264, 320, 332, 374, 477, 497, 513, 523, 553, 772, 916, 1046, 1155], "q = (1/2, 1/2, 0)": [28, 40, 47, 60, 75, 79, 94, 99, 105, 119, 127, 148, 176, 233, 264, 321, 332, 374, 460, 494, 523, 526, 561, 771, 914, 1048, 1154], "q = (0, 0, 1/2)": [37, 42, 48, 54, 60, 70, 77, 86, 105, 122, 142, 150, 174, 235, 251, 319, 336, 374, 471, 497, 522, 547, 551, 776, 910, 1059, 1159]}, "dispersion_cm-1": {"(ζ, 0, 0)": {"ζ = 0": [0, 0, 0, 54, 64, 82, 87, 92, 109, 122, 127, 148, 176, 238, 263, 331, 341, 378, 467, 497, 520, 534, 550, 773, 936, 1040, 1151], "ζ = 1/4*": [19, 27, 44, 53, 67, 82, 90, 91, 106, 128, 133, 168, 174, 235, 267, 314, 335, 378, 463, 495, 519, 531, 556, 774, 932, 1041, 1158], "ζ = 1/2": [22, 33, 46, 63, 73, 84, 87, 95, 106, 132, 142, 170, 198, 240, 265, 281, 335, 377, 460, 493, 516, 529, 561, 775, 928, 1042, 1165]}, "(0, ζ, 0)": {"ζ = 0": [0, 0, 0, 54, 63, 82, 86, 92, 105, 123, 131, 149, 177, 233, 258, 330, 346, 379, 462, 495, 512, 524, 547, 773, 967, 1026, 1150], "ζ = 1/4*": [19, 26, 37, 61, 65, 78, 86, 97, 103, 127, 137, 164, 179, 233, 257, 316, 338, 380, 461, 496, 511, 518, 555, 775, 964, 1030, 1150], "ζ = 1/2": [23, 41, 52, 58, 70, 74, 82, 94, 101, 129, 146, 175, 214, 228, 246, 288, 338, 380, 460, 496, 510, 515, 560, 776, 960, 1034, 1151]}, "(0, 0, ζ)": {"ζ = 0": [0, 0, 0, 54, 64, 81, 89, 92, 104, 122, 135, 147, 175, 242, 256, 319, 335, 374, 461, 496, 522, 547, 560, 776, 910, 1057, 1155], "ζ = 1/4*": [8, 29, 40, 54, 59, 78, 82, 91, 104, 121, 139, 150, 175, 238, 254, 319, 335, 374, 466, 497, 522, 548, 555, 776, 910, 1058, 1157], "ζ = 1/2": [37, 42, 48, 54, 60, 70, 77, 86, 105, 122, 142, 150, 174, 235, 251, 319, 336, 374, 471, 497, 522, 547, 551, 776, 910, 1059, 1159]}}, "density_of_states": {"bin_width_cm-1": 100, "percent_of_modes": [30, 17, 10, 10, 7, 11, 0, 4, 0, 4, 4, 4]}, "mean_frequency_cm-1": 340, "mean_frequency_by_element_cm-1": {"In": 82, "Cr": 220, "B": 889, "F": 311}, "debye_temperature_of_the_mean_frequency_K": 652, "widest_gap_cm-1": 195, "branch_groups": [{"branches": 13, "range_cm-1": [0, 214], "kinetic_energy_percent": {"F": 62, "In": 21, "Cr": 14}}, {"branches": 4, "range_cm-1": [228, 351], "kinetic_energy_percent": {"F": 79, "Cr": 15}}, {"branches": 1, "range_cm-1": [374, 382], "kinetic_energy_percent": {"F": 95}}, {"branches": 1, "range_cm-1": [457, 477], "kinetic_energy_percent": {"F": 94}}, {"branches": 1, "range_cm-1": [493, 497], "kinetic_energy_percent": {"F": 90}}, {"branches": 3, "range_cm-1": [509, 576], "kinetic_energy_percent": {"F": 82, "Cr": 14}}, {"branches": 1, "range_cm-1": [771, 777], "kinetic_energy_percent": {"F": 97}}, {"branches": 1, "range_cm-1": [910, 987], "kinetic_energy_percent": {"B": 83, "F": 17}}, {"branches": 1, "range_cm-1": [1026, 1074], "kinetic_energy_percent": {"B": 77, "F": 23}}, {"branches": 1, "range_cm-1": [1134, 1182], "kinetic_energy_percent": {"B": 79, "F": 21}}], "zero_point_energy_meV_per_atom": 63.2, "vibrational_free_energy_meV_per_atom": {"50 K": 62, "100 K": 58, "200 K": 40, "298 K": 14, "600 K": -101, "1000 K": -308}, "vibrational_entropy_J_per_K_mol_atoms": {"50 K": 5.3, "100 K": 11.8, "200 K": 21.5, "298 K": 28.7, "600 K": 43.5, "1000 K": 55.5}, "isochoric_heat_capacity_J_per_K_mol_atoms": {"50 K": 7.2, "100 K": 11.6, "200 K": 16.5, "298 K": 19.3, "600 K": 22.8, "1000 K": 24.1}, "isochoric_specific_heat_at_298_K_J_per_g_K": 0.595, "mean_on_site_force_constant_N_per_m": {"In": 74, "Cr": 227, "B": 572, "F": 178}, "rms_displacement_along_one_axis_at_298_K_Å": null, "rms_displacement_along_one_axis_at_0_K_Å": null, "rms_displacement_by_axis_at_298_K_Å": null}, "structure": {"cell": {"a": 4.822, "b": 5.489, "c": 5.922, "alpha": 96.1, "beta": 100.01, "gamma": 104.5}, "sites": [["In", "1a", 0, 0, 0], ["Cr", "1a", 0.2692, 0.7944, 0.6004], ["B", "1a", 0.6797, 0.3293, 0.461], ["F", "1a", 0.0164, 0.8353, 0.3279], ["F", "1a", 0.459, 0.4487, 0.4368], ["F", "1a", 0.5255, 0.7656, 0.8785], ["F", "1a", 0.5902, 0.1038, 0.5623], ["F", "1a", 0.7515, 0.2659, 0.2523], ["F", "1a", 0.9331, 0.4835, 0.6244]], "relaxed_in": "r²SCAN+U (U = 1 eV on Cr)", "starting_structure": "a calculated one from the Alexandria database"}, "ground_state": {"method": "r²SCAN+U", "program": "dft", "energy_above_hull_meV_per_atom": 92, "magnetic_order": "ferromagnetic", "kind_of_order_is_decided_in_this_method": false}, "notes_on_the_results": {"notes": ["No mode is imaginary at the wavevectors that were calculated. Between them the interpolation dips to 17i cm⁻¹ in a few modes, which is probably its own error. Calculated directly at q = (0, 0, 1/6), where it gave 14i, the lowest mode is 14 cm⁻¹. At its other dips, calculated directly, the lowest mode is 21 cm⁻¹ at q = (1/8, 1/4, −1/4).", "The mode of 12 cm⁻¹ at q = (0, 1/2, 1/2) is within the calculation's noise of zero, and so might be imaginary.", "The zone's boundary is listed only where a wave doubles the cell. The softest mode there has 48% of its kinetic energy on F and 43% on In. F moves furthest.", "The displacements are unsettled and may be far off, and the sums at 50 to 200 K are less sure than the rest, since they rest on the longest waves, which the interpolation makes too soft.", "The forces are those of its calculated ferromagnetic order at 0 K.", "The remaining notes are on the crystal's structure and ground state.", "The lowest calculated mixture of competing phases rests on the fitted energy of Cr, with which that metal's compounds are usually off by 0.1 eV for each of its atoms, and seldom by over 0.3. Alloys and other metal-rich compounds of Cr are left out in r²SCAN+U, and one of them might lower the mixture.", "The magnetic order is undecided, since the lowest states are too close to rank with confidence.", "The gap depends on the order: in r²SCAN+U and on the same k-points, another state, with opposed spins and no net moment, has a gap that is 0.15 eV wider."]}, "run_times": {"this_property": ["r²SCAN+U single point, 300 runs (spin-polarised): from 9 s (9 atoms, 192 k-points) to 4.1 min (72 atoms, 24 k-points) on 16 vCPUs, summing to 3.7 h.", "PBEsol+U single point, 4 runs (9 atoms, spin-polarised): from 9 s (36 k-points, light settings) to 14 s (72 k-points) on 4 vCPUs (AMD EPYC), summing to 47 s.", "PBEsol+U single point (9 atoms, 280 k-points, spin-polarised): 17 s on 16 vCPUs (AMD EPYC).", "PBEsol+U search for the lowest filling of the orbitals, 2 runs (9 atoms, 18 k-points, spin-polarised, light settings): 7 to 9 s each on 4 vCPUs (AMD EPYC).", "PBEsol+U relaxation (9 atoms, 72 k-points, spin-polarised, 10 steps): 20 s on 16 vCPUs (AMD EPYC).", "PBEsol+U single point with band energies, 3 runs (9 atoms, 280 k-points, spin-polarised): from 12 s (bands at 74 k-points) to 22 s (bands at 241 k-points) on 16 vCPUs (AMD EPYC), summing to 49 s.", "PBEsol+U DFPT permittivity and Born charges with their ground state (9 atoms, 96 k-points, further k-points of its own for the field's response, spin-polarised): 27 s on 16 vCPUs (AMD EPYC).", "phonopy, phonon spectrum and thermal properties from given force constants (9 atoms): 4 s on 4 vCPUs (AMD EPYC).", "phonopy, phonon density of states from given force constants (9 atoms): 3 s on 4 vCPUs (AMD EPYC).", "phonopy, phonon dispersion from given force constants (9 atoms): 2 s on 4 vCPUs (AMD EPYC).", "Together these used 60 vCPU-hours."]}}